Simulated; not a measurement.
{"formula": "SrFe4Sb12", "space_group": "Im-3", "property": "magnetic ground state among collinear orders", "method": {"name": "r²SCAN", "program": "dft", "known_error": "On metals of V to Ni other than oxides and halides in our tests, it told rightly whether a magnet has a net moment or is an antiferromagnet in 82 of 96, made strong magnets' net moments 14% too large on average, and gave moments to 13 of 22 that have no magnetic order. Its competing phases and elements may have used one too. Put on one zero, their energies agreed within 0.13 meV per atom in nine of ten, but about one magnetic run in fifty ended in another state."}, "notes": ["The moments are spins alone, and a site's is that within a sphere whose radius is about 0.4 of its atom's shortest bond.", "The values with spin–orbit coupling rest on a further run, with no atom moved and the spins started along c. All the others leave it out.", "r²SCAN puts the magnetic metals Cr, Fe and Co too low in energy beside many of their compounds, so one that has been made can seem unstable, most of all where that element is among its competing phases.", "r²SCAN can give a metal moments that are too large, or that the real one lacks, and can choose the wrong order."], "caution": "Some of these results are doubtful; see the notes after them.", "values": {"magnetic_order": "antiferromagnetic", "kind_of_order_is_decided_in_this_method": true, "net_moment_μB_per_formula_unit": 0.0, "site_moments_μB": {"Fe": [1.46, -1.46]}, "with_spin_orbit": {"sizes_of_spin_moments_μB": {"Fe": 1.47}}, "without_it_on_the_same_k_points": {"sizes_of_spin_moments_μB": {"Fe": 1.46}}, "list_of_orders": [{"order": "the ground state's order (spins opposed in all of the Fe–Fe pairs at 4.59 Å)", "energy_meV_per_magnetic_atom": -38}, {"order": "spins opposed in 2/3 of the Fe–Fe pairs at 4.59 Å", "energy_meV_per_magnetic_atom": -16.5}, {"order": "spins opposed in half of the Fe–Fe pairs at 4.59 Å", "energy_meV_per_magnetic_atom": -16.0}, {"order": "spins opposed in 1/3 of the Fe–Fe pairs at 4.59 Å (1.2 μB on Fe)", "energy_meV_per_magnetic_atom": -3.4}, {"order": "parallel spins (0.8 μB on Fe)", "energy_meV_per_magnetic_atom": 0}]}, "structure": {"cell": {"a": 9.224}, "sites": [["Sr", "2a", 0, 0, 0], ["Fe", "8c", 0.25, 0.25, 0.25], ["Sb", "24g", 0, 0.1606, 0.3381]], "relaxed_in": "r²SCAN", "starting_structure": "a calculated one from the Materials Project"}, "measured": ["Measurements find no magnetic order (nearly ferromagnetic; quoted by Kimura et al., Physical Review B, 2006)."], "ground_state": {"method": "r²SCAN", "program": "dft", "energy_above_hull_meV_per_atom": 41}, "notes_on_the_results": {"notes": ["By their coarse meshes of k-points, the list's energies can be several meV off.", "Spins are opposed in all of the Fe–Fe pairs at 4.61 Å and in none at 6.52 Å. The spins form alternating (111) layers, 2.7 Å apart.", "This is the lowest state found from 11 collinear starts. The list's distances and energies, per Fe, are from rougher runs with fewer k-points, on the structure relaxed from parallel spins. With the two compared states relaxed and with the full k-points, this state lies 45 meV per Fe below parallel spins. The list leaves out the state without moments, which lies at +126."]}}